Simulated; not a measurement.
{"formula": "HfSn2F8", "space_group": "C2/m", "property": "effective masses", "method": {"name": "r²SCAN+rVV10 without spin–orbit coupling or phonons, as the bare bands' conductivity masses, averaged over each edge's carriers at 300 K", "program": "The DFT code and BoltzTraP2 26.3.1", "known_error": "In our tests against HSE06 with spin–orbit coupling, r²SCAN's mean masses were 8% off for the electrons of 12 semiconductors and 13% off for the holes of nine, which were mostly too light."}, "notes": ["The layers lie in the ab plane.", "A carrier's mass is the harmonic mean over directions.", "The distance to the next band is the least at one k-point, among the states within 0.1 eV of the edge.", "Spin–orbit coupling on its heavy atoms can change the masses markedly.", "Coordinates of k are in the reciprocal axes of the conventional cell.", "The remaining notes are on the crystal's structure and ground state.", "The gap of a halide in r²SCAN+rVV10 is typically 25 to 35% too narrow, by our tests."], "values": {"electron_mass_mₑ": 1.2, "electron_masses_by_direction_mₑ": {"at 22° from c": 0.48, "at 4° from [101]": 2.8, "along b": 7.1}, "electron_mass_within_layers_mₑ": 1.8, "electron_density_of_states_mass_mₑ": 4.2, "effective_density_of_conduction_states_at_300_K_per_cm3": 2.2e+20, "conduction_bottom_at": "zone-boundary point k = (0.5, 0.5, −0.5)", "distance_to_the_next_conduction_band_eV": 0.21, "hole_mass_mₑ": 1.9, "hole_masses_by_direction_mₑ": {"at 7° from a": 1.4, "along b": 1.6, "at 7° from the normal to the ab plane": 4.3}, "hole_mass_within_layers_mₑ": 1.5, "hole_density_of_states_mass_mₑ": 2.1, "effective_density_of_valence_states_at_300_K_per_cm3": 7.4e+19, "valence_top_at": "Γ", "distance_to_the_next_valence_band_eV": 1.29}, "structure": {"cell": {"a": 9.391, "b": 7.44, "c": 5.437, "beta": 105.53}, "sites": [["Hf", "2a", 0, 0, 0], ["Sn", "4i", 0.3624, 0, 0.6987], ["F", "4i", 0.1253, 0, 0.7538], ["F", "4i", 0.3922, 0, 0.0929], ["F", "8j", 0.126, 0.1922, 0.2092]], "relaxed_in": "r²SCAN+rVV10", "starting_structure": "a calculated one from the Alexandria database"}, "ground_state": {"method": "r²SCAN+rVV10", "program": "dft", "energy_above_hull_meV_per_atom": 44, "magnetic_order": "none"}, "run_times": {"this_property": ["r²SCAN+rVV10 single point with band energies, 5 runs (11 atoms, 48 k-points): from 6 s (bands at 93 k-points) to 12 s (bands at 262 k-points) on 16 vCPUs (AMD EPYC), summing to 51 s.", "r²SCAN+rVV10 single point with band energies (11 atoms, 48 k-points, bands at 1 k-point): 7 s on 4 vCPUs (AMD EPYC).", "BoltzTraP2, band interpolation and Boltzmann transport (11 atoms, 3 bands, 611 irreducible k-points): 7 s on 4 vCPUs (Intel Xeon).", "Together these used 15 vCPU-minutes."]}}